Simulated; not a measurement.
{"formula": "C5H16NO5P", "space_group": "P-1", "property": "electric field gradients and quadrupole couplings", "method": {"name": "r²SCAN+rVV10", "program": "dft", "known_error": "In our tests on 74 crystals, 83 quadrupole couplings of various elements lay typically 10% from the measured ones, and within 25% four times in five, though small ones can be far off."}, "notes": ["The gradients are for atoms at rest. Vzz is the tensor's principal value of largest size. A coupling is the size of eQVzz/h, for the isotope's tabulated quadrupole moment Q (Stone, IAEA, INDC(NDS)-0833, 2021). A site's number counts its element's sites in the structure's order.", "Our tests had no ²H, and no ¹⁴N in a molecule. Where water or a CH₃, NH₃ or NH₄ group turns, a measured coupling is an average, and can be far smaller.", "The remaining notes are on the crystal's structure and ground state.", "In a crystal of molecules, the gap in r²SCAN+rVV10 was typically 35 to 45% narrower than by G₀W₀ in our tests."], "caution": "Some of these results are doubtful; see the notes after them.", "structure": {"cell": {"a": 6.784, "b": 7.717, "c": 9.248, "alpha": 83.75, "beta": 71.42, "gamma": 74.46}, "sites": [["C", "2i", -0.0128, 0.3333, 0.1534], ["C", "2i", 0.0924, 0.2097, 0.3826], ["C", "2i", 0.1165, 0.1685, 0.0587], ["C", "2i", 0.2082, 0.5279, 0.6025], ["C", "2i", 0.2451, 0.823, 0.6421], ["H", "2i", 0.0242, 0.068, 0.0755], ["H", "2i", 0.0305, 0.2026, 0.5068], ["H", "2i", 0.0631, 0.2297, 0.8537], ["H", "2i", 0.0861, 0.4283, 0.1394], ["H", "2i", 0.0973, 0.4411, 0.6325], ["H", "2i", 0.158, 0.9552, 0.6884], ["H", "2i", 0.1548, 0.6008, 0.8814], ["H", "2i", 0.1675, 0.0761, 0.336], ["H", "2i", 0.206, 0.2943, 0.3457], ["H", "2i", 0.2625, 0.552, 0.4796], ["H", "2i", 0.3103, 0.8326, 0.5183], ["H", "2i", 0.2641, 0.1058, 0.0875], ["H", "2i", 0.3717, 0.7601, 0.6934], ["H", "2i", 0.3436, 0.4695, 0.6463], ["H", "2i", 0.4705, 0.6439, 0.9242], ["H", "2i", 0.4155, 0.1937, 0.8118], ["P", "2i", 0.3271, 0.6989, 0.1708], ["O", "2i", 0.0877, 0.7638, 0.242], ["O", "2i", 0.1757, 0.2276, 0.904], ["O", "2i", 0.3904, 0.7495, -0.0054], ["O", "2i", 0.4274, 0.8178, 0.2437], ["O", "2i", 0.4211, 0.5007, 0.1956], ["N", "2i", 0.0924, 0.7044, 0.6775]], "relaxed_in": "r²SCAN+rVV10", "starting_structure": "a measured one from the Crystallography Open Database"}, "values": {"sites": {"C1": {"Vzz_1e21_V_per_m2": 4.08, "asymmetry": 0.13}, "C2": {"Vzz_1e21_V_per_m2": 4.28, "asymmetry": 0.08}, "C3": {"Vzz_1e21_V_per_m2": 3.76, "asymmetry": 0.43}, "C4": {"Vzz_1e21_V_per_m2": 4.22, "asymmetry": 0.06}, "C5": {"Vzz_1e21_V_per_m2": 4.21, "asymmetry": 0.04}, "H1": {"Vzz_1e21_V_per_m2": 2.7, "asymmetry": 0.1, "isotope": "2H", "quadrupole_coupling_size_MHz": 0.187, "highest_NQR_line_MHz": 0.145}, "H2": {"Vzz_1e21_V_per_m2": 2.52, "asymmetry": 0.1, "isotope": "2H", "quadrupole_coupling_size_MHz": 0.174, "highest_NQR_line_MHz": 0.135}, "H3": {"Vzz_1e21_V_per_m2": 2.31, "asymmetry": 0.21, "isotope": "2H", "quadrupole_coupling_size_MHz": 0.16, "highest_NQR_line_MHz": 0.128}, "H4": {"Vzz_1e21_V_per_m2": 2.65, "asymmetry": 0.09, "isotope": "2H", "quadrupole_coupling_size_MHz": 0.183, "highest_NQR_line_MHz": 0.141}, "H5": {"Vzz_1e21_V_per_m2": 2.57, "asymmetry": 0.09, "isotope": "2H", "quadrupole_coupling_size_MHz": 0.177, "highest_NQR_line_MHz": 0.137}, "H6": {"Vzz_1e21_V_per_m2": 2.62, "asymmetry": 0.09, "isotope": "2H", "quadrupole_coupling_size_MHz": 0.181, "highest_NQR_line_MHz": 0.14}, "H7": {"Vzz_1e21_V_per_m2": 2.63, "asymmetry": 0.09, "isotope": "2H", "quadrupole_coupling_size_MHz": 0.182, "highest_NQR_line_MHz": 0.141}, "H8": {"Vzz_1e21_V_per_m2": 2.63, "asymmetry": 0.09, "isotope": "2H", "quadrupole_coupling_size_MHz": 0.182, "highest_NQR_line_MHz": 0.14}, "H9": {"Vzz_1e21_V_per_m2": 2.61, "asymmetry": 0.09, "isotope": "2H", "quadrupole_coupling_size_MHz": 0.18, "highest_NQR_line_MHz": 0.14}, "H10": {"Vzz_1e21_V_per_m2": 2.66, "asymmetry": 0.09, "isotope": "2H", "quadrupole_coupling_size_MHz": 0.184, "highest_NQR_line_MHz": 0.142}, "H11": {"Vzz_1e21_V_per_m2": 2.62, "asymmetry": 0.09, "isotope": "2H", "quadrupole_coupling_size_MHz": 0.181, "highest_NQR_line_MHz": 0.14}, "H12": {"Vzz_1e21_V_per_m2": 2.64, "asymmetry": 0.08, "isotope": "2H", "quadrupole_coupling_size_MHz": 0.183, "highest_NQR_line_MHz": 0.141}, "H13": {"Vzz_1e21_V_per_m2": 2.68, "asymmetry": 0.09, "isotope": "2H", "quadrupole_coupling_size_MHz": 0.185, "highest_NQR_line_MHz": 0.143}, "H14": {"Vzz_1e21_V_per_m2": 2.65, "asymmetry": 0.08, "isotope": "2H", "quadrupole_coupling_size_MHz": 0.183, "highest_NQR_line_MHz": 0.141}, "H15": {"Vzz_1e21_V_per_m2": 2.21, "asymmetry": 0.14, "isotope": "2H", "quadrupole_coupling_size_MHz": 0.153, "highest_NQR_line_MHz": 0.12}, "H16": {"Vzz_1e21_V_per_m2": 2.42, "asymmetry": 0.12, "isotope": "2H", "quadrupole_coupling_size_MHz": 0.168, "highest_NQR_line_MHz": 0.131}, "P": {"Vzz_1e21_V_per_m2": -4.04, "asymmetry": 0.68}, "O1": {"Vzz_1e21_V_per_m2": 7.97, "asymmetry": 0.31, "isotope": "17O", "quadrupole_coupling_size_MHz": 4.93, "highest_NQR_line_MHz": 1.45}, "O2": {"Vzz_1e21_V_per_m2": 15.8, "asymmetry": 0.95, "isotope": "17O", "quadrupole_coupling_size_MHz": 9.78, "highest_NQR_line_MHz": 2.61}, "O3": {"Vzz_1e21_V_per_m2": 11.2, "asymmetry": 0.67, "isotope": "17O", "quadrupole_coupling_size_MHz": 6.93, "highest_NQR_line_MHz": 1.94}, "O4": {"Vzz_1e21_V_per_m2": 10.9, "asymmetry": 0.85, "isotope": "17O", "quadrupole_coupling_size_MHz": 6.73, "highest_NQR_line_MHz": 1.82}, "O5": {"Vzz_1e21_V_per_m2": 8.12, "asymmetry": 0.23, "isotope": "17O", "quadrupole_coupling_size_MHz": 5.03, "highest_NQR_line_MHz": 1.49}, "N": {"Vzz_1e21_V_per_m2": 0.144, "asymmetry": 0.87, "Vzz_axis": "towards a neighbouring C", "isotope": "14N", "quadrupole_coupling_size_MHz": 0.071, "highest_NQR_line_MHz": 0.069}}}, "ground_state": {"method": "r²SCAN+rVV10", "program": "dft", "energy_above_hull_meV_per_atom": 108, "magnetic_order": "none"}, "notes_on_the_results": {"notes": ["By Löwdin's projections, N's p orbital along the axis of Vzz holds 1.22 electrons, and the two across it 1.23 each on average. These counts move charge from anions to cations, so they compare only between sites with like neighbours, and to about 0.03 electron. In our tests an imbalance of under 0.2 electron followed the gradient poorly.", "Where the asymmetry is near 1, Vzz's sign and axis say little.", "The remaining notes are on the crystal's structure and ground state.", "Its volume ends 7% smaller and its cell's b ends 7% shorter than in the measured structure from which it began. The calculation leaves out thermal and zero-point expansion."]}, "run_times": {"this_property": ["r²SCAN+rVV10 single point with electric field gradients (56 atoms, 100 k-points): 19 s on 16 vCPUs (AMD EPYC).", "r²SCAN+rVV10 single point (56 atoms, 100 k-points): 31 s on 16 vCPUs (AMD EPYC).", "Together these used 13 vCPU-minutes."]}}